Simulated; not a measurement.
{"formula": "Li4ScF7", "space_group": "F-43m", "property": "band gap", "method": {"name": "HSE06, without phonons or spin–orbit coupling, but for the values that name the coupling", "program": "dft"}, "structure": {"cell": {"a": 8.393}, "sites": [["Li", "16e", 0.3745, 0.3745, 0.3745], ["Sc", "4a", 0, 0, 0], ["F", "4c", 0.25, 0.25, 0.25], ["F", "24f", 0.2422, 0, 0]], "relaxed_in": "r²SCAN", "starting_structure": "a calculated one, made by putting other elements into a structure from the Materials Project or the Crystallography Open Database and relaxing it with the learned potential PET-OMat"}, "values": {"band_gap_eV": 9.63, "gap_type": "indirect, but nearly direct", "valence_top_at": "Γ", "conduction_bottom_at": "X", "least_direct_gap_eV": 9.65, "least_direct_gap_at": "X", "band_gap_with_spin_orbit_eV": 9.62}, "ground_state": {"method": "r²SCAN", "program": "dft", "energy_above_hull_meV_per_atom": 21, "band_gap_eV": 7.76, "magnetic_order": "none"}, "notes_on_the_results": {"notes": ["The gap with spin–orbit coupling is HSE06's, less the 0.01 eV that the coupling takes from the gap in r²SCAN on this structure."], "on_the_method": {"known_error": "In our tests on 19 halides to which it gave over 6 eV, HSE06 was 2 eV narrower than the measured gap on average."}}, "run_times": {"this_property": ["HSE06 single point (12 atoms, 4×4×4 k-mesh): 7 s on 16 vCPUs (AMD EPYC).", "r²SCAN+SOC single point with band energies (12 atoms, 4×4×4 k-mesh, with a search for the band edges over many further k-points): 7 s on 16 vCPUs (AMD EPYC).", "Together these used 3.7 vCPU-minutes.", "Of these, the runs added for a study of the band edges with spin–orbit coupling (methods run: r²SCAN+SOC) used 1.9 vCPU-minutes.", "A calculation may also rest on runs that weren't added for it."]}}